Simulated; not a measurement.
{"series": "a molecule that takes the H off one passivated site (at H183, a dangling bond on Si, backed by three C) in a stack of SiO₂ on the polar faces of 4H-SiC, by the molecule", "what_changes": "the molecule", "about": "These values are gathered from the members' own records, and the series may have further members that aren't given here. A pair of members is compared in the methods that have both. The methods disagree on it if two put it in opposite orders, each by more than any stated margin, and it's otherwise too close to tell if one is within that margin. Signs are counted likewise. A percentage is null where the mean size is within the margin. Agreement between methods doesn't show that they're right.", "quantities": [{"quantity": "the barrier from the start, in eV", "methods_and_checks": [{"for": ["HCl", "HF"], "about": "Plane-wave PAW DFT, with waves that fade out about a cutoff of 510 eV and end at 561, the one k-point (¼, ¼, ¼) and 0.01 eV of Gaussian smearing. A learned potential proposed each route, and r²SCAN and HSE06 each relaxed its ends and its elastic band, unless a member's note says otherwise. The other hybrids are single points on HSE06's path, and the other functionals on r²SCAN's. Each member has its own lowest route, so the partner atoms can differ, as well as what the series changes. A route has a start and an end. Each is this route's own local minimum, with the reactants or the products side by side, and their lowest form can lie well under it. A site alone was relaxed once from the clean stack's structure, with no search for lower forms. Against 10 measured activation energies of H₂'s reaction with dangling bonds and of the H's loss, with zero-point terms, HSE06 was 0.35 eV off on average (16% of their size). That missed our marks, but beat predicting no change between like cases. The others' mean misses were: HISS 0.36 eV (17%), r²SCAN 0.39 eV (18%). At the Si and Ge of a channel, its barriers counted from H₂ in the gas were on average 0.33 eV too low (21%), and its energies to free an H atom 0.48 eV too high (18%). Some of the measured barriers count from H₂ dissolved in the oxide, which could move that first error by 0.1 eV (6%) either way. Those are all in Si, SiGe, SiC or SiO₂, and no other material's, passivant's or step's energy was checked."}, {"for": ["H₂", "H₂O", "NH₃"], "about": "Plane-wave PAW DFT, with waves that fade out about a cutoff of 510 eV and end at 561, the one k-point (¼, ¼, ¼) and 0.01 eV of Gaussian smearing. A learned potential proposed each route, and r²SCAN and HSE06 each relaxed its ends and its elastic band, unless a member's note says otherwise. The other hybrids are single points on HSE06's path, and the other functionals on r²SCAN's. Each member has its own lowest route, so the partner atoms can differ, as well as what the series changes. A route has a start and an end. Each is this route's own local minimum, with the reactants or the products side by side, and their lowest form can lie well under it. Against 10 measured activation energies of H₂'s reaction with dangling bonds and of the H's loss, with zero-point terms, HSE06 was 0.35 eV off on average (16% of their size). That missed our marks, but beat predicting no change between like cases. The others' mean misses were: HISS 0.36 eV (17%), r²SCAN 0.39 eV (18%). At the Si and Ge of a channel, its barriers counted from H₂ in the gas were on average 0.33 eV too low (21%), and its energies to free an H atom 0.48 eV too high (18%). Some of the measured barriers count from H₂ dissolved in the oxide, which could move that first error by 0.1 eV (6%) either way. Those are all in Si, SiGe, SiC or SiO₂, and no other material's, passivant's or step's energy was checked."}], "members": [{"member": "HCl", "HSE06": 1.55, "HISS": 1.71, "r²SCAN": 1.43, "r²SCAN+rVV10": 1.39, "RPBE": 1.29}, {"member": "HF", "HSE06": 1.53, "HISS": 1.61, "r²SCAN": 1.35, "r²SCAN+rVV10": 1.33, "RPBE": 1.39}, {"member": "H₂", "note": "In HSE06 and r²SCAN the program warned that an end may lie above its minimum, which would make the barrier from it too low. In r²SCAN another route's start, with the reactants placed otherwise, lies 0.06 eV under this one's, so the barrier from there is that much higher. In r²SCAN another route's end, with the products placed otherwise, lies 0.06 eV under this one's, so the barrier from there is that much higher.", "HSE06": 2.7, "HISS": 2.91, "r²SCAN": 2.65, "r²SCAN+rVV10": 2.62, "RPBE": 2.52}, {"member": "H₂O", "HSE06": 2.07, "HISS": 2.19, "r²SCAN": 1.92, "r²SCAN+rVV10": 1.89, "RPBE": 1.9}, {"member": "NH₃", "note": "In HSE06 the step between the relaxed ends differs from its name, as Si207–N284 also breaks and Si220–N284 also forms. In HSE06 the path passes a well of at least 0.35 eV, so it is more than one step, and only one of its tops was climbed. In r²SCAN the step between the relaxed ends differs from its name, as Si220–N284 also forms. In r²SCAN the top still has the start's bonds unstretched. They change between other images, where a top of their own wasn't climbed, and could be higher. The two paths differ in whether Si207–N284 changes, so some of the functionals' spread may come from that.", "HSE06": 1.83, "HISS": 1.87, "r²SCAN": 1.85, "r²SCAN+rVV10": 1.82, "RPBE": 1.88}], "agreement": {"margin": 0.05, "all methods": {"on_each_member's_sign": {"agree": 5, "disagree": 0}, "on_each_pair's_order": {"agree": 8, "disagree": 1, "too_close_to_tell": 1}}, "HISS against HSE06": {"on_each_member's_sign": {"agree": 5, "disagree": 0}, "on_each_pair's_order": {"agree": 9, "disagree": 0, "too_close_to_tell": 1}, "mean_difference": 0.122, "mean_absolute_difference_as_percent_of_the_mean_size": 6.3, "mean_absolute_difference_in_changes_between_members_as_percent_of_their_mean_size": 14.7}, "r²SCAN against HSE06": {"on_each_member's_sign": {"agree": 5, "disagree": 0}, "on_each_pair's_order": {"agree": 9, "disagree": 0, "too_close_to_tell": 1}, "mean_difference": -0.096, "mean_absolute_difference_as_percent_of_the_mean_size": 5.4, "mean_absolute_difference_in_changes_between_members_as_percent_of_their_mean_size": 17.5}, "r²SCAN+rVV10 against HSE06": {"on_each_member's_sign": {"agree": 5, "disagree": 0}, "on_each_pair's_order": {"agree": 9, "disagree": 0, "too_close_to_tell": 1}, "mean_difference": -0.126, "mean_absolute_difference_as_percent_of_the_mean_size": 6.5, "mean_absolute_difference_in_changes_between_members_as_percent_of_their_mean_size": 16.8}, "RPBE against HSE06": {"on_each_member's_sign": {"agree": 5, "disagree": 0}, "on_each_pair's_order": {"agree": 8, "disagree": 0, "too_close_to_tell": 2}, "mean_difference": -0.14, "mean_absolute_difference_as_percent_of_the_mean_size": 8.3, "mean_absolute_difference_in_changes_between_members_as_percent_of_their_mean_size": 23.1}}}, {"quantity": "the reverse barrier, in eV", "methods_and_checks": [{"for": ["HCl", "HF"], "about": "Plane-wave PAW DFT, with waves that fade out about a cutoff of 510 eV and end at 561, the one k-point (¼, ¼, ¼) and 0.01 eV of Gaussian smearing. A learned potential proposed each route, and r²SCAN and HSE06 each relaxed its ends and its elastic band, unless a member's note says otherwise. The other hybrids are single points on HSE06's path, and the other functionals on r²SCAN's. Each member has its own lowest route, so the partner atoms can differ, as well as what the series changes. A route has a start and an end. Each is this route's own local minimum, with the reactants or the products side by side, and their lowest form can lie well under it. A site alone was relaxed once from the clean stack's structure, with no search for lower forms. Against 10 measured activation energies of H₂'s reaction with dangling bonds and of the H's loss, with zero-point terms, HSE06 was 0.35 eV off on average (16% of their size). That missed our marks, but beat predicting no change between like cases. The others' mean misses were: HISS 0.36 eV (17%), r²SCAN 0.39 eV (18%). At the Si and Ge of a channel, its barriers counted from H₂ in the gas were on average 0.33 eV too low (21%), and its energies to free an H atom 0.48 eV too high (18%). Some of the measured barriers count from H₂ dissolved in the oxide, which could move that first error by 0.1 eV (6%) either way. Those are all in Si, SiGe, SiC or SiO₂, and no other material's, passivant's or step's energy was checked."}, {"for": ["H₂", "H₂O", "NH₃"], "about": "Plane-wave PAW DFT, with waves that fade out about a cutoff of 510 eV and end at 561, the one k-point (¼, ¼, ¼) and 0.01 eV of Gaussian smearing. A learned potential proposed each route, and r²SCAN and HSE06 each relaxed its ends and its elastic band, unless a member's note says otherwise. The other hybrids are single points on HSE06's path, and the other functionals on r²SCAN's. Each member has its own lowest route, so the partner atoms can differ, as well as what the series changes. A route has a start and an end. Each is this route's own local minimum, with the reactants or the products side by side, and their lowest form can lie well under it. Against 10 measured activation energies of H₂'s reaction with dangling bonds and of the H's loss, with zero-point terms, HSE06 was 0.35 eV off on average (16% of their size). That missed our marks, but beat predicting no change between like cases. The others' mean misses were: HISS 0.36 eV (17%), r²SCAN 0.39 eV (18%). At the Si and Ge of a channel, its barriers counted from H₂ in the gas were on average 0.33 eV too low (21%), and its energies to free an H atom 0.48 eV too high (18%). Some of the measured barriers count from H₂ dissolved in the oxide, which could move that first error by 0.1 eV (6%) either way. Those are all in Si, SiGe, SiC or SiO₂, and no other material's, passivant's or step's energy was checked."}], "members": [{"member": "HCl", "HSE06": 1.28, "HISS": 1.4, "r²SCAN": 1.22, "r²SCAN+rVV10": 1.21, "RPBE": 1.11}, {"member": "HF", "HSE06": 2.01, "HISS": 2.12, "r²SCAN": 1.97, "r²SCAN+rVV10": 1.96, "RPBE": 1.84}, {"member": "H₂", "note": "In HSE06 and r²SCAN the program warned that an end may lie above its minimum, which would make the barrier from it too low. In r²SCAN another route's start, with the reactants placed otherwise, lies 0.06 eV under this one's, so the barrier from there is that much higher. In r²SCAN another route's end, with the products placed otherwise, lies 0.06 eV under this one's, so the barrier from there is that much higher.", "HSE06": 2.7, "HISS": 2.9, "r²SCAN": 2.65, "r²SCAN+rVV10": 2.62, "RPBE": 2.51}, {"member": "H₂O", "HSE06": 2.07, "HISS": 2.2, "r²SCAN": 2.0, "r²SCAN+rVV10": 1.98, "RPBE": 1.86}, {"member": "NH₃", "note": "In HSE06 the step between the relaxed ends differs from its name, as Si207–N284 also breaks and Si220–N284 also forms. In HSE06 the path passes a well of at least 0.35 eV, so it is more than one step, and only one of its tops was climbed. In r²SCAN the step between the relaxed ends differs from its name, as Si220–N284 also forms. In r²SCAN the top still has the start's bonds unstretched. They change between other images, where a top of their own wasn't climbed, and could be higher. The two paths differ in whether Si207–N284 changes, so some of the functionals' spread may come from that.", "HSE06": 1.65, "HISS": 1.63, "r²SCAN": 1.72, "r²SCAN+rVV10": 1.72, "RPBE": 1.83}], "agreement": {"margin": 0.05, "all methods": {"on_each_member's_sign": {"agree": 5, "disagree": 0}, "on_each_pair's_order": {"agree": 7, "disagree": 0, "too_close_to_tell": 3}}, "HISS against HSE06": {"on_each_member's_sign": {"agree": 5, "disagree": 0}, "on_each_pair's_order": {"agree": 10, "disagree": 0}, "mean_difference": 0.108, "mean_absolute_difference_as_percent_of_the_mean_size": 6.0, "mean_absolute_difference_in_changes_between_members_as_percent_of_their_mean_size": 14.1}, "r²SCAN against HSE06": {"on_each_member's_sign": {"agree": 5, "disagree": 0}, "on_each_pair's_order": {"agree": 9, "disagree": 0, "too_close_to_tell": 1}, "mean_difference": -0.03, "mean_absolute_difference_as_percent_of_the_mean_size": 3.0, "mean_absolute_difference_in_changes_between_members_as_percent_of_their_mean_size": 9.2}, "r²SCAN+rVV10 against HSE06": {"on_each_member's_sign": {"agree": 5, "disagree": 0}, "on_each_pair's_order": {"agree": 9, "disagree": 0, "too_close_to_tell": 1}, "mean_difference": -0.044, "mean_absolute_difference_as_percent_of_the_mean_size": 3.7, "mean_absolute_difference_in_changes_between_members_as_percent_of_their_mean_size": 10.7}, "RPBE against HSE06": {"on_each_member's_sign": {"agree": 5, "disagree": 0}, "on_each_pair's_order": {"agree": 7, "disagree": 0, "too_close_to_tell": 3}, "mean_difference": -0.112, "mean_absolute_difference_as_percent_of_the_mean_size": 9.5, "mean_absolute_difference_in_changes_between_members_as_percent_of_their_mean_size": 24.5}}}, {"quantity": "the reaction energy, in eV", "methods_and_checks": [{"for": ["HCl", "HF"], "about": "Plane-wave PAW DFT, with waves that fade out about a cutoff of 510 eV and end at 561, the one k-point (¼, ¼, ¼) and 0.01 eV of Gaussian smearing. A learned potential proposed each route, and r²SCAN and HSE06 each relaxed its ends and its elastic band, unless a member's note says otherwise. The other hybrids are single points on HSE06's path, and the other functionals on r²SCAN's. Each member has its own lowest route, so the partner atoms can differ, as well as what the series changes. A route has a start and an end. Each is this route's own local minimum, with the reactants or the products side by side, and their lowest form can lie well under it. A site alone was relaxed once from the clean stack's structure, with no search for lower forms. Against 10 measured activation energies of H₂'s reaction with dangling bonds and of the H's loss, with zero-point terms, HSE06 was 0.35 eV off on average (16% of their size). That missed our marks, but beat predicting no change between like cases. The others' mean misses were: HISS 0.36 eV (17%), r²SCAN 0.39 eV (18%). At the Si and Ge of a channel, its barriers counted from H₂ in the gas were on average 0.33 eV too low (21%), and its energies to free an H atom 0.48 eV too high (18%). Some of the measured barriers count from H₂ dissolved in the oxide, which could move that first error by 0.1 eV (6%) either way. Those are all in Si, SiGe, SiC or SiO₂, and no other material's, passivant's or step's energy was checked."}, {"for": ["H₂", "H₂O", "NH₃"], "about": "Plane-wave PAW DFT, with waves that fade out about a cutoff of 510 eV and end at 561, the one k-point (¼, ¼, ¼) and 0.01 eV of Gaussian smearing. A learned potential proposed each route, and r²SCAN and HSE06 each relaxed its ends and its elastic band, unless a member's note says otherwise. The other hybrids are single points on HSE06's path, and the other functionals on r²SCAN's. Each member has its own lowest route, so the partner atoms can differ, as well as what the series changes. A route has a start and an end. Each is this route's own local minimum, with the reactants or the products side by side, and their lowest form can lie well under it. Against 10 measured activation energies of H₂'s reaction with dangling bonds and of the H's loss, with zero-point terms, HSE06 was 0.35 eV off on average (16% of their size). That missed our marks, but beat predicting no change between like cases. The others' mean misses were: HISS 0.36 eV (17%), r²SCAN 0.39 eV (18%). At the Si and Ge of a channel, its barriers counted from H₂ in the gas were on average 0.33 eV too low (21%), and its energies to free an H atom 0.48 eV too high (18%). Some of the measured barriers count from H₂ dissolved in the oxide, which could move that first error by 0.1 eV (6%) either way. Those are all in Si, SiGe, SiC or SiO₂, and no other material's, passivant's or step's energy was checked."}], "members": [{"member": "HCl", "HSE06": 0.27, "HISS": 0.31, "r²SCAN": 0.2, "r²SCAN+rVV10": 0.19, "RPBE": 0.19}, {"member": "HF", "HSE06": -0.48, "HISS": -0.51, "r²SCAN": -0.62, "r²SCAN+rVV10": -0.62, "RPBE": -0.45}, {"member": "H₂", "note": "In HSE06 and r²SCAN the program warned that an end may lie above its minimum, which would make the barrier from it too low. In r²SCAN another route's start, with the reactants placed otherwise, lies 0.06 eV under this one's, so the barrier from there is that much higher. In r²SCAN another route's end, with the products placed otherwise, lies 0.06 eV under this one's, so the barrier from there is that much higher.", "HSE06": 0.0, "HISS": 0.0, "r²SCAN": 0.0, "r²SCAN+rVV10": 0.0, "RPBE": 0.0}, {"member": "H₂O", "HSE06": 0.0, "HISS": -0.01, "r²SCAN": -0.08, "r²SCAN+rVV10": -0.09, "RPBE": 0.04}, {"member": "NH₃", "note": "In HSE06 the step between the relaxed ends differs from its name, as Si207–N284 also breaks and Si220–N284 also forms. In HSE06 the path passes a well of at least 0.35 eV, so it is more than one step, and only one of its tops was climbed. In r²SCAN the step between the relaxed ends differs from its name, as Si220–N284 also forms. In r²SCAN the top still has the start's bonds unstretched. They change between other images, where a top of their own wasn't climbed, and could be higher. The two paths differ in whether Si207–N284 changes, so some of the functionals' spread may come from that.", "HSE06": 0.18, "HISS": 0.23, "r²SCAN": 0.13, "r²SCAN+rVV10": 0.1, "RPBE": 0.06}], "agreement": {"margin": 0.05, "all methods": {"on_each_member's_sign": {"agree": 3, "disagree": 0, "too_close_to_tell": 2}, "on_each_pair's_order": {"agree": 8, "disagree": 0, "too_close_to_tell": 2}}, "HISS against HSE06": {"on_each_member's_sign": {"agree": 3, "disagree": 0, "too_close_to_tell": 2}, "on_each_pair's_order": {"agree": 9, "disagree": 0, "too_close_to_tell": 1}, "mean_difference": 0.01, "mean_absolute_difference_as_percent_of_the_mean_size": 14.0, "mean_absolute_difference_in_changes_between_members_as_percent_of_their_mean_size": 12.5}, "r²SCAN against HSE06": {"on_each_member's_sign": {"agree": 3, "disagree": 0, "too_close_to_tell": 2}, "on_each_pair's_order": {"agree": 9, "disagree": 0, "too_close_to_tell": 1}, "mean_difference": -0.068, "mean_absolute_difference_as_percent_of_the_mean_size": 36.6, "mean_absolute_difference_in_changes_between_members_as_percent_of_their_mean_size": 18.5}, "r²SCAN+rVV10 against HSE06": {"on_each_member's_sign": {"agree": 3, "disagree": 0, "too_close_to_tell": 2}, "on_each_pair's_order": {"agree": 9, "disagree": 0, "too_close_to_tell": 1}, "mean_difference": -0.078, "mean_absolute_difference_as_percent_of_the_mean_size": 41.9, "mean_absolute_difference_in_changes_between_members_as_percent_of_their_mean_size": 17.3}, "RPBE against HSE06": {"on_each_member's_sign": {"agree": 3, "disagree": 0, "too_close_to_tell": 2}, "on_each_pair's_order": {"agree": 8, "disagree": 0, "too_close_to_tell": 2}, "mean_difference": -0.026, "mean_absolute_difference_as_percent_of_the_mean_size": 29.0, "mean_absolute_difference_in_changes_between_members_as_percent_of_their_mean_size": 25.6}}}, {"quantity": "the top's height over the separated reactants, with the site neutral, any molecule in the gas and any carrier at the band edge of 4H-SiC, in eV", "methods_and_checks": [{"for": ["HCl", "HF"], "about": "Plane-wave PAW DFT, with waves that fade out about a cutoff of 510 eV and end at 561, the one k-point (¼, ¼, ¼) and 0.01 eV of Gaussian smearing. A learned potential proposed each route, and r²SCAN and HSE06 each relaxed its ends and its elastic band, unless a member's note says otherwise. The other hybrids are single points on HSE06's path, and the other functionals on r²SCAN's. Each member has its own lowest route, so the partner atoms can differ, as well as what the series changes. A route has a start and an end. Each is this route's own local minimum, with the reactants or the products side by side, and their lowest form can lie well under it. A site alone was relaxed once from the clean stack's structure, with no search for lower forms. Against 10 measured activation energies of H₂'s reaction with dangling bonds and of the H's loss, with zero-point terms, HSE06 was 0.35 eV off on average (16% of their size). That missed our marks, but beat predicting no change between like cases. The others' mean misses were: HISS 0.36 eV (17%), r²SCAN 0.39 eV (18%). At the Si and Ge of a channel, its barriers counted from H₂ in the gas were on average 0.33 eV too low (21%), and its energies to free an H atom 0.48 eV too high (18%). Some of the measured barriers count from H₂ dissolved in the oxide, which could move that first error by 0.1 eV (6%) either way. Those are all in Si, SiGe, SiC or SiO₂, and no other material's, passivant's or step's energy was checked."}, {"for": ["H₂", "H₂O", "NH₃"], "about": "Plane-wave PAW DFT, with waves that fade out about a cutoff of 510 eV and end at 561, the one k-point (¼, ¼, ¼) and 0.01 eV of Gaussian smearing. A learned potential proposed each route, and r²SCAN and HSE06 each relaxed its ends and its elastic band, unless a member's note says otherwise. The other hybrids are single points on HSE06's path, and the other functionals on r²SCAN's. Each member has its own lowest route, so the partner atoms can differ, as well as what the series changes. A route has a start and an end. Each is this route's own local minimum, with the reactants or the products side by side, and their lowest form can lie well under it. Against 10 measured activation energies of H₂'s reaction with dangling bonds and of the H's loss, with zero-point terms, HSE06 was 0.35 eV off on average (16% of their size). That missed our marks, but beat predicting no change between like cases. The others' mean misses were: HISS 0.36 eV (17%), r²SCAN 0.39 eV (18%). At the Si and Ge of a channel, its barriers counted from H₂ in the gas were on average 0.33 eV too low (21%), and its energies to free an H atom 0.48 eV too high (18%). Some of the measured barriers count from H₂ dissolved in the oxide, which could move that first error by 0.1 eV (6%) either way. Those are all in Si, SiGe, SiC or SiO₂, and no other material's, passivant's or step's energy was checked."}], "members": [{"member": "HCl", "HSE06": 2.21, "HISS": 2.26, "r²SCAN": 1.86, "r²SCAN+rVV10": 1.51, "RPBE": 2.61}, {"member": "HF", "HSE06": 1.32, "HISS": 1.34, "r²SCAN": 0.96, "r²SCAN+rVV10": 0.77, "RPBE": 1.49}, {"member": "H₂", "note": "In HSE06 and r²SCAN the program warned that an end may lie above its minimum, which would make the barrier from it too low. In r²SCAN another route's start, with the reactants placed otherwise, lies 0.06 eV under this one's, so the barrier from there is that much higher. In r²SCAN another route's end, with the products placed otherwise, lies 0.06 eV under this one's, so the barrier from there is that much higher.", "HSE06": 2.9, "HISS": 3.06, "r²SCAN": 2.78, "r²SCAN+rVV10": 2.64, "RPBE": 2.93}, {"member": "H₂O", "HSE06": 1.89, "HISS": 1.92, "r²SCAN": 1.51, "r²SCAN+rVV10": 1.26, "RPBE": 2.14}, {"member": "NH₃", "note": "In HSE06 the step between the relaxed ends differs from its name, as Si207–N284 also breaks and Si220–N284 also forms. In HSE06 the path passes a well of at least 0.35 eV, so it is more than one step, and only one of its tops was climbed. In r²SCAN the step between the relaxed ends differs from its name, as Si220–N284 also forms. In r²SCAN the top still has the start's bonds unstretched. They change between other images, where a top of their own wasn't climbed, and could be higher. The two paths differ in whether Si207–N284 changes, so some of the functionals' spread may come from that.", "HSE06": 2.32, "HISS": 2.31, "r²SCAN": 2.11, "r²SCAN+rVV10": 1.8, "RPBE": 2.92}], "agreement": {"margin": 0.05, "all methods": {"on_each_member's_sign": {"agree": 5, "disagree": 0}, "on_each_pair's_order": {"agree": 8, "disagree": 0, "too_close_to_tell": 2}}, "HISS against HSE06": {"on_each_member's_sign": {"agree": 5, "disagree": 0}, "on_each_pair's_order": {"agree": 9, "disagree": 0, "too_close_to_tell": 1}, "mean_difference": 0.05, "mean_absolute_difference_as_percent_of_the_mean_size": 2.5, "mean_absolute_difference_in_changes_between_members_as_percent_of_their_mean_size": 10.3}, "r²SCAN against HSE06": {"on_each_member's_sign": {"agree": 5, "disagree": 0}, "on_each_pair's_order": {"agree": 10, "disagree": 0}, "mean_difference": -0.284, "mean_absolute_difference_as_percent_of_the_mean_size": 13.3, "mean_absolute_difference_in_changes_between_members_as_percent_of_their_mean_size": 18.7}, "r²SCAN+rVV10 against HSE06": {"on_each_member's_sign": {"agree": 5, "disagree": 0}, "on_each_pair's_order": {"agree": 10, "disagree": 0}, "mean_difference": -0.532, "mean_absolute_difference_as_percent_of_the_mean_size": 25.0, "mean_absolute_difference_in_changes_between_members_as_percent_of_their_mean_size": 27.6}, "RPBE against HSE06": {"on_each_member's_sign": {"agree": 5, "disagree": 0}, "on_each_pair's_order": {"agree": 9, "disagree": 0, "too_close_to_tell": 1}, "mean_difference": 0.29, "mean_absolute_difference_as_percent_of_the_mean_size": 13.6, "mean_absolute_difference_in_changes_between_members_as_percent_of_their_mean_size": 38.2}}}, {"quantity": "the reaction energy between the separated reactants and products, in eV", "methods_and_checks": ["Plane-wave PAW DFT, with waves that fade out about a cutoff of 510 eV and end at 561, the one k-point (¼, ¼, ¼) and 0.01 eV of Gaussian smearing. A learned potential proposed each route, and r²SCAN and HSE06 each relaxed its ends and its elastic band, unless a member's note says otherwise. The other hybrids are single points on HSE06's path, and the other functionals on r²SCAN's. Each member has its own lowest route, so the partner atoms can differ, as well as what the series changes. A route has a start and an end. Each is this route's own local minimum, with the reactants or the products side by side, and their lowest form can lie well under it. A site alone was relaxed once from the clean stack's structure, with no search for lower forms. Against 10 measured activation energies of H₂'s reaction with dangling bonds and of the H's loss, with zero-point terms, HSE06 was 0.35 eV off on average (16% of their size). That missed our marks, but beat predicting no change between like cases. The others' mean misses were: HISS 0.36 eV (17%), r²SCAN 0.39 eV (18%). At the Si and Ge of a channel, its barriers counted from H₂ in the gas were on average 0.33 eV too low (21%), and its energies to free an H atom 0.48 eV too high (18%). Some of the measured barriers count from H₂ dissolved in the oxide, which could move that first error by 0.1 eV (6%) either way. Those are all in Si, SiGe, SiC or SiO₂, and no other material's, passivant's or step's energy was checked."], "members": [{"member": "HCl", "HSE06": 0.78, "HISS": 0.74, "r²SCAN": 0.57, "r²SCAN+rVV10": 0.33, "RPBE": 1.15}, {"member": "HF", "HSE06": -0.83, "HISS": -0.88, "r²SCAN": -1.09, "r²SCAN+rVV10": -1.15, "RPBE": -0.68}], "agreement": {"margin": 0.05, "all methods": {"on_each_member's_sign": {"agree": 2, "disagree": 0}, "on_each_pair's_order": {"agree": 1, "disagree": 0}}, "HISS against HSE06": {"on_each_member's_sign": {"agree": 2, "disagree": 0}, "on_each_pair's_order": {"agree": 1, "disagree": 0}, "mean_difference": -0.045, "mean_absolute_difference_as_percent_of_the_mean_size": 5.6, "mean_absolute_difference_in_changes_between_members_as_percent_of_their_mean_size": 0.6}, "r²SCAN against HSE06": {"on_each_member's_sign": {"agree": 2, "disagree": 0}, "on_each_pair's_order": {"agree": 1, "disagree": 0}, "mean_difference": -0.235, "mean_absolute_difference_as_percent_of_the_mean_size": 29.2, "mean_absolute_difference_in_changes_between_members_as_percent_of_their_mean_size": 3.1}, "r²SCAN+rVV10 against HSE06": {"on_each_member's_sign": {"agree": 2, "disagree": 0}, "on_each_pair's_order": {"agree": 1, "disagree": 0}, "mean_difference": -0.385, "mean_absolute_difference_as_percent_of_the_mean_size": 47.8, "mean_absolute_difference_in_changes_between_members_as_percent_of_their_mean_size": 8.1}, "RPBE against HSE06": {"on_each_member's_sign": {"agree": 2, "disagree": 0}, "on_each_pair's_order": {"agree": 1, "disagree": 0}, "mean_difference": 0.26, "mean_absolute_difference_as_percent_of_the_mean_size": 32.3, "mean_absolute_difference_in_changes_between_members_as_percent_of_their_mean_size": 13.7}}}]}